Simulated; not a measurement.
{"formula": "CCl3F", "space_group": "Pbca", "property": "spin–orbit splittings at the band edges", "method": {"name": "r²SCAN with spin–orbit coupling", "program": "dft", "known_error": "In our tests on 11 semiconductors with no atom heavier than tellurium, r²SCAN's split-off energies were typically 5% under the measured ones (in Carrier and Wei, arXiv:cond-mat/0403409), while its gaps are usually too narrow, and its spin splittings have had only one test against measurement (Sakano et al., arXiv:1205.3005)."}, "notes": ["The bands, and so the gap, were made self-consistent with spin–orbit coupling, with no atom moved.", "The crystal has an inversion, which with time reversal keeps every level twofold, so no band's spins are split.", "Coordinates of k are in the reciprocal axes of the conventional cell.", "The remaining notes are on the crystal's structure and ground state.", "In a crystal of molecules, the gap in r²SCAN+rVV10 was typically 35 to 45% narrower than by G₀W₀ in our tests."], "structure": {"cell": {"a": 5.91, "b": 9.607, "c": 14.97}, "sites": [["C", "8c", 0.1069, 0.0838, 0.1436], ["Cl", "8c", 0.0274, 0.0754, 0.8307], ["Cl", "8c", 0.0624, 0.6842, 0.4298], ["Cl", "8c", 0.1241, 0.5542, 0.0957], ["F", "8c", 0.1353, 0.156, 0.2194]], "relaxed_in": "r²SCAN+rVV10", "starting_structure": "a calculated one from the Materials Project"}, "values": {"r²SCAN_gap_without_the_coupling_eV": 5.09, "r²SCAN_gap_with_the_coupling_eV": 5.09, "valence_top_at": "near k = (0.5, 0, 0.08)", "conduction_bottom_at": "near k = (0.38, 0, 0)", "valence_spin_splitting_meV": 0, "valence_spin_splitting_coefficient_α_eV_Å": 0, "conduction_spin_splitting_meV": 0, "conduction_spin_splitting_coefficient_α_eV_Å": 0}, "ground_state": {"method": "r²SCAN+rVV10", "program": "dft", "energy_above_hull_meV_per_atom": 20, "magnetic_order": "none"}, "notes_on_the_results": {"notes": ["Without the coupling, neither edge is a threefold level that lies clear of the other bands, so no split-off energy is given."]}, "run_times": {"this_property": ["r²SCAN single point (40 atoms, 12 k-points): 29 s on 4 vCPUs (Intel Xeon).", "r²SCAN single point (40 atoms, 48 k-points): 17 s on 16 vCPUs (Intel Xeon).", "r²SCAN single point with band energies, 2 runs (40 atoms, 12 k-points): 11 s (bands at 40 k-points) and 14 s (bands at 14 k-points) on 16 vCPUs.", "r²SCAN+SOC single point with band energies (40 atoms, 12 k-points, with a search for the band edges over many further k-points): 15 s on 16 vCPUs (AMD EPYC).", "Together these used 17 vCPU-minutes."]}}